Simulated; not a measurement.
{"formula": "GeS2", "space_group": "P2_1/c", "property": "point defect", "of": {"defect": "Ge vacancy", "site": ["Ge", "4e", 0.3399, 0.5026, 0.7045]}, "method": {"name": "HSE06 supercell at one k-point, with the atoms held where r²SCAN+rVV10 left them after a search in PBEsol, and corrected for its size", "program": "VASP 6.6.1, with our DFT code for the band gap and the permittivities, and pydefect 0.10.1 for the correction", "known_error": "This sort of defect wasn't checked systematically, but donors' levels deeper than 0.1 eV were 0.3 eV from measured ones on average, and anion vacancies' 0.5 eV."}, "notes": ["Charges from +2 to −4 were calculated, in a supercell of 96 atoms whose images lie 13.2 Å apart. There, at one mean-value k-point, away from Γ, VASP relaxed 60 defect structures with PBEsol, and then, with r²SCAN+rVV10, the best at each charge that the defect held. A relaxation stops, often at its first step in the second functional, once it is predicted to gain under 4 meV more in the first or 8 meV in the second, and that gain is counted. One that runs out of steps may have up to 50 meV left. The size correction (after Kumagai and Oba) uses a static permittivity of 4.2 to 8.0 by axis. Of three sites it is on the one that is lowest at a charge of −4, by 0.23 and 0.54 eV in PBEsol. Its other charges were started only there, and on another site its levels may differ. Of the four sites that Ge has, only three were calculated.", "The remaining notes are on the crystal's structure and ground state.", "A real form can lie above another if it is made at high pressure or temperature. DFT can also misrank two forms, as r²SCAN puts rutile above anatase, and hcp Co above bcc.", "The gap in r²SCAN+rVV10 is typically 20 to 30% too narrow, by our tests."], "caution": "Some of these results are doubtful; see the notes after them.", "structure": {"cell": {"a": 6.719, "b": 16.122, "c": 11.445, "beta": 90.79}, "sites": [["Ge", "4e", 0.1576, 0.1527, 0.279], ["Ge", "4e", 0.1734, 0.6925, 0.7761], ["Ge", "4e", 0.329, 0.1516, 0.7208], ["Ge", "4e", 0.3399, 0.5026, 0.7045], ["S", "4e", 0.0731, 0.1691, 0.5998], ["S", "4e", 0.1686, 0.6772, 0.2133], ["S", "4e", 0.1763, 0.6091, 0.622], ["S", "4e", 0.2213, 0.0364, 0.3779], ["S", "4e", 0.2727, 0.1129, 0.1053], ["S", "4e", 0.3293, 0.2442, 0.8633], ["S", "4e", 0.3332, 0.0257, 0.8006], ["S", "4e", 0.4202, 0.6677, 0.9019]], "relaxed_in": "r²SCAN+rVV10", "starting_structure": "a measured one from the Crystallography Open Database"}, "values": {"host_band_gap_eV": 3.47, "stable_charges": [2, 1, 0, -2], "further_charges_may_be_stable": true, "transition_levels": [{"charges": "+2/+1", "above_valence_band_eV": null, "below_conduction_band_eV": null}, {"charges": "+1/0", "above_valence_band_eV": null, "below_conduction_band_eV": null}, {"charges": "0/-2", "above_valence_band_eV": null, "below_conduction_band_eV": null}]}, "ground_state": {"method": "r²SCAN+rVV10", "program": "our DFT code", "energy_above_hull_meV_per_atom": 8, "magnetic_order": "none"}, "notes_on_the_results": {"notes": ["VASP then ran HSE06 on eight of the defect's structures and on the perfect cell, with the atoms held. Those are the states that were stable in r²SCAN or might become so, and the hybrid hasn't tested any other charge. The valence-band top is the perfect cell's highest level, moved by r²SCAN's step from its k-point to the true top, and the gap of 3.5 eV is HSE06's by our DFT code.", "A hybrid can put a charge's structures and spins in another order than r²SCAN+rVV10 does, and tends to favour bonds between anions. So any other one that r²SCAN+rVV10 had relaxed was to be repeated too, if by r²SCAN+rVV10's differences of energy it would come within 0.2 eV of being stable in HSE06, or within 0.8 eV where it has more such bonds than r²SCAN+rVV10's choice. That added four runs, at a charge of +2, +1 and 0, but none of them changes the stable states.", "As the Fermi level rises through the gap, the defect's charge seems to go from +2 to +1, then 0, then −2.", "At a charge of −2, one S atom nearby moves 2.1 Å, into the empty site, and then has 2 S at 2.06 Å. At a charge of 0, one S atom nearby moves 1.0 Å, and then has 1 S at 2.05 Å and 1 Ge at 2.25 Å, while 3 other S atoms move 0.6 to 0.9 Å, and 4 atoms have between them formed 2 S–S bonds of 2.05 to 2.17 Å. At a charge of +1, with one unpaired electron and 84% of the atoms' spin on two S, one S atom nearby moves 2.1 Å, into the empty site, and then has 2 S at 2.04 Å. At a charge of +2, one S atom nearby moves 2.2 Å, into the empty site, and then has 3 S at 2.08 Å.", "At a charge of +1 at least one starting structure didn't settle, or rearranged the whole cell, and is left out. At a charge of −2 or above, the vacancy's holes can bond the anions around it in many ways. So further starting structures brought those anions together, or moved one towards the empty site. The most promising new structures, if any, were also relaxed in r²SCAN+rVV10, and count where it finds them clearly lower. A still lower one isn't ruled out.", "At a charge of +2 it has in effect become S on Ge's site beside a vacancy of S. No barrier to that change was calculated, so a plain vacancy may persist, with other levels. Only the nearest neighbours are listed, so longer bonds may be left out.", "The study in r²SCAN has these doubts, which the hybrid hasn't tested. A separate search, for the crystal's neutral vacancies, which our DFT code relaxed from a learned potential's guesses, found this defect lower, with a formation energy at the valence-band top of 1.11 eV at a charge of 0, though perhaps on another site. So a stable charge or a level may be missing or wrong here.", "The charge +1 is stable by only 0.02 eV, which is within this method's error, so it may not be stable at all. HSE06 often makes so wide a gap too narrow, by a few tenths of an eV or, in the widest, by over 2 eV, so levels may lie further from one edge or both than is given, and one just inside the true gap may be missed.", "At some charges this defect may have a lower structure than the one that is described here, on this site or another. So the values that this is likeliest to change aren't given, and the others are for the structures that were found.", "The remaining notes are on the crystal's structure and ground state.", "The crystal lies 8 meV per atom above another structure of this formula, a measured one (COD 1528803) in space group I-42d, whose strongest bonds, judged by their lengths, form a three-dimensional network."]}, "run_times": {"this_property": ["Our DFT code, r²SCAN single point, 2 runs (48 atoms): 10 s (8 k-points) and 20 s (36 k-points) on 16 vCPUs (AMD EPYC).", "Our DFT code, r²SCAN single point with band energies, 3 runs (48 atoms): from 15 s (8 k-points, bands at 15 k-points) to 27 s (8 k-points, bands at 37 k-points) on 16 vCPUs (AMD EPYC), summing to 63 s.", "Our DFT code, HSE06 single point with band energies (48 atoms, 4 k-points, bands at 2 k-points): 3.3 min on 32 vCPUs (AMD EPYC).", "Our DFT code, r²SCAN DFPT Γ-point phonons, permittivity and Born charges with their ground state (48 atoms, 16 k-points, further k-points of its own for the field's response): 8.4 min on 16 vCPUs (AMD EPYC).", "pydefect, finite-size charge corrections, 69 runs: 2 to 4 s each on 4 vCPUs, summing to 2.8 min.", "Its runs, timed or not, include those on the perfect crystal, and the semilocal search for the defect's structures."]}}